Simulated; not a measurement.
{"material": "amorphous Al₀.₆Hf₀.₄O₁.₇ on GaN", "family": "amorphous insulators on GaN and silicon carbide", "design": {"channel": "GaN", "host": "Al", "guest": "Hf", "share": 0.4, "nitrogen": 0}, "what": "one periodic stack of amorphous Al₀.₆Hf₀.₄O₁.₇ and GaN(0001), with two interfaces", "formula": "Al26Ga120Hf17H18N120O82", "method": "Quenched from the melt with the learned potential PET-MAD, and partly relaxed in r²SCAN with the channel's inner planes held. The barriers use this stack's line-up, HSE06 edges for the channel, and dielectric-dependent PBE0 edges for the vibrating glass. The channel is two mirrored halves, whose backs are capped with hydrogen and face each other across a gap.", "check_against_measurements": {"summary": "Barriers for holes were compared with 18 photoemission values from three groups, mostly of simple oxides on GaN. A change of insulator within one group's values was 0.63 eV off, against 1.03 eV for predicting no change, but among the metal oxides alone it was hardly better than predicting no change. Barriers for electrons failed the same check (1.6 eV off, no better than no change), and oxynitrides, the interface's own dipole and the other properties are unchecked.", "properties": {"barrier for holes": {"bar": "missed, with an error in a change of 0.63 eV, where 0.5 was allowed and predicting no change gives 1.03", "least_change_taken_as_resolved": "0.65 eV"}}, "failed": {"barrier for electrons": "an error in a change of 1.63 eV, against a bar of 0.50 and 1.60 for predicting no change"}}, "known_limit": "Against 12 measured cases on GaN and SiC, ten of this method's conduction edges were within about 0.8 eV, as often high as low. MgO's was about 3 eV too low, and that of an oxide of Al and Ti 1.5 eV too high. So a change in the barrier for electrons between insulators was no better than predicting none.", "caveats": ["By our own rule, a cell is partly crystallised if its cations' strongest Bragg peak is over half a perfect crystal's. Glassy ones have 0.15 to 0.4 of it, and some lie between.", "The hybrid's gaps of these glasses can miss those of real films by about 2 eV either way. Silica's is 9.9 eV against a measured 8.9 (Afanas'ev and Stesmans, 2000), and MgO's barriers on GaN are 2.3 eV for holes and 0.1 for electrons, against a measured 1.2 and 2.8 (Supardan and colleagues, 2019)."], "against_photoemission": "This very pair wasn't compared. In the check's Al₂O₃ on GaN, the insulator's conduction edge over the channel's valence edge is 0.13 eV above the median of 3 series of measurements (whose values span 0.8 eV), and the barrier for holes is within 0.1 eV of the median of 2 series of measurements (whose values span 0.8 eV). In the check's Al₀.₆₄Ti₀.₃₆O₁.₆₈ on GaN, the insulator's conduction edge over the channel's valence edge is 1.55 eV above one group's measured value, and the barrier for holes is 0.66 eV above one group's measured value. This design may miss by another amount.", "quench_ps": 13.8, "partly_crystallised": false, "strongest_bragg_peak_of_the_cations": 0.266, "barriers_ev": {"electrons": 2.281, "holes": 1.381}, "r2scan_gap_at_one_k_point_ev": 2.3, "largest_force_left_ev_angstrom": 0.099, "structure_from_learned_potential": {"lattice_angstrom": [[9.567, 5.524, 0.0], [-9.567, 5.524, 0.0], [0.0, 0.0, 45.37]], "sites_fractional": [["Ga", 0.0017, 0.502, 0.6183], ["Ga", 0.1667, 0.8373, 0.6183], ["Ga", 0.0024, 0.0022, 0.6197], ["Ga", 0.1621, 0.33, 0.6219], ["Ga", 0.3293, 0.6632, 0.6165], ["Ga", 0.3392, 0.1693, 0.618], ["Ga", 0.5029, 0.501, 0.6157], ["Ga", 0.6664, 0.8354, 0.617], ["Ga", 0.5021, 0.9992, 0.6191], ["Ga", 0.6699, 0.3304, 0.6186], ["Ga", 0.8401, 0.6716, 0.6176], ["Ga", 0.8338, 0.1694, 0.6169], ["N", 0.1655, 0.6706, 0.6039], ["N", 0.3374, 0.0007, 0.6046], ["N", 0.17, 0.1669, 0.6055], ["N", 0.3303, 0.4945, 0.6049], ["N", 0.4992, 0.8335, 0.6038], ["N", 0.5047, 0.3336, 0.6034], ["N", 0.6716, 0.671, 0.6037], ["N", 0.8357, 0.0016, 0.6046], ["N", 0.6653, 0.1641, 0.6039], ["N", 0.8321, 0.5006, 0.6046], ["N", 0.0021, 0.8381, 0.6037], ["N", 0.0009, 0.3358, 0.6041], ["Ga", 0.166, 0.6674, 0.5611], ["Ga", 0.3341, 0.0, 0.5614], ["Ga", 0.1671, 0.167, 0.5621], ["Ga", 0.3319, 0.4981, 0.5615], ["Ga", 0.4999, 0.8339, 0.5609], ["Ga", 0.5007, 0.3328, 0.5608], ["Ga", 0.6679, 0.6675, 0.5608], ["Ga", 0.8342, 0.0002, 0.5613], ["Ga", 0.6661, 0.1662, 0.561], ["Ga", 0.8329, 0.4999, 0.5614], ["Ga", 0.0005, 0.8345, 0.561], ["Ga", 0.0009, 0.3341, 0.5614], ["N", 0.0, 0.5, 0.5471], ["N", 0.1667, 0.8333, 0.5471], ["N", 0.0, 0.0, 0.5471], ["N", 0.1667, 0.3333, 0.5471], ["N", 0.3333, 0.6667, 0.5471], ["N", 0.3333, 0.1667, 0.5471], ["N", 0.5, 0.5, 0.5471], ["N", 0.6667, 0.8333, 0.5471], ["N", 0.5, 0.0, 0.5471], ["N", 0.6667, 0.3333, 0.5471], ["N", 0.8333, 0.6667, 0.5471], ["N", 0.8333, 0.1667, 0.5471], ["Ga", 0.0, 0.5, 0.5039], ["Ga", 0.1667, 0.8333, 0.5039], ["Ga", 0.0, 0.0, 0.5039], ["Ga", 0.1667, 0.3333, 0.5039], ["Ga", 0.3333, 0.6667, 0.5039], ["Ga", 0.3333, 0.1667, 0.5039], ["Ga", 0.5, 0.5, 0.5039], ["Ga", 0.6667, 0.8333, 0.5039], ["Ga", 0.5, 0.0, 0.5039], ["Ga", 0.6667, 0.3333, 0.5039], ["Ga", 0.8333, 0.6667, 0.5039], ["Ga", 0.8333, 0.1667, 0.5039], ["N", 0.1667, 0.6667, 0.4898], ["N", 0.3333, 1.0, 0.4898], ["N", 0.1667, 0.1667, 0.4898], ["N", 0.3333, 0.5, 0.4898], ["N", 0.5, 0.8333, 0.4898], ["N", 0.5, 0.3333, 0.4898], ["N", 0.6667, 0.6667, 0.4898], ["N", 0.8333, 1.0, 0.4898], ["N", 0.6667, 0.1667, 0.4898], ["N", 0.8333, 0.5, 0.4898], ["N", 0.0, 0.8333, 0.4898], ["N", 1.0, 0.3333, 0.4898], ["Ga", 0.1667, 0.6667, 0.4467], ["Ga", 0.3333, 1.0, 0.4467], ["Ga", 0.1667, 0.1667, 0.4467], ["Ga", 0.3333, 0.5, 0.4467], ["Ga", 0.5, 0.8333, 0.4467], ["Ga", 0.5, 0.3333, 0.4467], ["Ga", 0.6667, 0.6667, 0.4467], ["Ga", 0.8333, 1.0, 0.4467], ["Ga", 0.6667, 0.1667, 0.4467], ["Ga", 0.8333, 0.5, 0.4467], ["Ga", 0.0, 0.8333, 0.4467], ["Ga", 1.0, 0.3333, 0.4467], ["N", 0.0, 0.5, 0.4326], ["N", 0.1667, 0.8333, 0.4326], ["N", 0.0, 0.0, 0.4326], ["N", 0.1667, 0.3333, 0.4326], ["N", 0.3333, 0.6667, 0.4326], ["N", 0.3333, 0.1667, 0.4326], ["N", 0.5, 0.5, 0.4326], ["N", 0.6667, 0.8333, 0.4326], ["N", 0.5, 0.0, 0.4326], ["N", 0.6667, 0.3333, 0.4326], ["N", 0.8333, 0.6667, 0.4326], ["N", 0.8333, 0.1667, 0.4326], ["Ga", 0.0, 0.5, 0.3894], ["Ga", 0.1667, 0.8333, 0.3894], ["Ga", 0.0, 0.0, 0.3894], ["Ga", 0.1667, 0.3333, 0.3894], ["Ga", 0.3333, 0.6667, 0.3894], ["Ga", 0.3333, 0.1667, 0.3894], ["Ga", 0.5, 0.5, 0.3894], ["Ga", 0.6667, 0.8333, 0.3894], ["Ga", 0.5, 0.0, 0.3894], ["Ga", 0.6667, 0.3333, 0.3894], ["Ga", 0.8333, 0.6667, 0.3894], ["Ga", 0.8333, 0.1667, 0.3894], ["N", 0.1667, 0.6667, 0.3753], ["N", 0.3333, 1.0, 0.3753], ["N", 0.1667, 0.1667, 0.3753], ["N", 0.3333, 0.5, 0.3753], ["N", 0.5, 0.8333, 0.3753], ["N", 0.5, 0.3333, 0.3753], ["N", 0.6667, 0.6667, 0.3753], ["N", 0.8333, 1.0, 0.3753], ["N", 0.6667, 0.1667, 0.3753], ["N", 0.8333, 0.5, 0.3753], ["N", 0.0, 0.8333, 0.3753], ["N", 1.0, 0.3333, 0.3753], ["H", 0.3333, 1.0, 0.3529], ["H", 0.1667, 0.1667, 0.3529], ["H", 0.3333, 0.5, 0.3529], ["H", 0.5, 0.8333, 0.3529], ["H", 0.6667, 0.6667, 0.3529], ["H", 0.6667, 0.1667, 0.3529], ["H", 0.8333, 0.5, 0.3529], ["H", 0.0, 0.8333, 0.3529], ["H", 1.0, 0.3333, 0.3529], ["Ga", 0.0036, 0.5017, 0.9995], ["Ga", 0.1685, 0.8338, 0.9986], ["Ga", 0.0014, 0.9987, 0.0013], ["Ga", 0.166, 0.332, 0.0019], ["Ga", 0.3414, 0.6716, 0.0013], ["Ga", 0.3355, 0.1677, 0.9977], ["Ga", 0.5019, 0.5022, 0.002], ["Ga", 0.6718, 0.8325, 0.0009], ["Ga", 0.5029, 0.9967, 0.0007], ["Ga", 0.6713, 0.3317, 0.0], ["Ga", 0.8329, 0.6678, 0.0018], ["Ga", 0.8377, 0.1663, 0.0008], ["N", 0.1703, 0.6692, 0.0137], ["N", 0.3371, 0.0028, 0.013], ["N", 0.1715, 0.1674, 0.0143], ["N", 0.3326, 0.4994, 0.0146], ["N", 0.5056, 0.8342, 0.0154], ["N", 0.5024, 0.3315, 0.0127], ["N", 0.6667, 0.6642, 0.0165], ["N", 0.8379, 0.0022, 0.0149], ["N", 0.6701, 0.1656, 0.0141], ["N", 0.8361, 0.4991, 0.0141], ["N", 0.002, 0.8334, 0.0144], ["N", 1.0, 0.3344, 0.0148], ["Ga", 0.167, 0.6673, 0.0568], ["Ga", 0.3337, 0.0006, 0.0565], ["Ga", 0.1679, 0.1668, 0.0573], ["Ga", 0.3332, 0.5002, 0.0576], ["Ga", 0.5009, 0.8335, 0.0578], ["Ga", 0.5, 0.3324, 0.0567], ["Ga", 0.6668, 0.6666, 0.0582], ["Ga", 0.8338, 0.0002, 0.0576], ["Ga", 0.6672, 0.1665, 0.0572], ["Ga", 0.8339, 0.4997, 0.0571], ["Ga", 0.0006, 0.8333, 0.0573], ["Ga", 0.9996, 0.3337, 0.0576], ["N", 0.0, 0.5, 0.0714], ["N", 0.1667, 0.8333, 0.0714], ["N", 0.0, 0.0, 0.0714], ["N", 0.1667, 0.3333, 0.0714], ["N", 0.3333, 0.6667, 0.0714], ["N", 0.3333, 0.1667, 0.0714], ["N", 0.5, 0.5, 0.0714], ["N", 0.6667, 0.8333, 0.0714], ["N", 0.5, 0.0, 0.0714], ["N", 0.6667, 0.3333, 0.0714], ["N", 0.8333, 0.6667, 0.0714], ["N", 0.8333, 0.1667, 0.0714], ["Ga", 0.0, 0.5, 0.1145], ["Ga", 0.1667, 0.8333, 0.1145], ["Ga", 0.0, 0.0, 0.1145], ["Ga", 0.1667, 0.3333, 0.1145], ["Ga", 0.3333, 0.6667, 0.1145], ["Ga", 0.3333, 0.1667, 0.1145], ["Ga", 0.5, 0.5, 0.1145], ["Ga", 0.6667, 0.8333, 0.1145], ["Ga", 0.5, 0.0, 0.1145], ["Ga", 0.6667, 0.3333, 0.1145], ["Ga", 0.8333, 0.6667, 0.1145], ["Ga", 0.8333, 0.1667, 0.1145], ["N", 0.1667, 0.6667, 0.1286], ["N", 0.3333, 1.0, 0.1286], ["N", 0.1667, 0.1667, 0.1286], ["N", 0.3333, 0.5, 0.1286], ["N", 0.5, 0.8333, 0.1286], ["N", 0.5, 0.3333, 0.1286], ["N", 0.6667, 0.6667, 0.1286], ["N", 0.8333, 1.0, 0.1286], ["N", 0.6667, 0.1667, 0.1286], ["N", 0.8333, 0.5, 0.1286], ["N", 0.0, 0.8333, 0.1286], ["N", 1.0, 0.3333, 0.1286], ["Ga", 0.1667, 0.6667, 0.1717], ["Ga", 0.3333, 1.0, 0.1717], ["Ga", 0.1667, 0.1667, 0.1717], ["Ga", 0.3333, 0.5, 0.1717], ["Ga", 0.5, 0.8333, 0.1717], ["Ga", 0.5, 0.3333, 0.1717], ["Ga", 0.6667, 0.6667, 0.1717], ["Ga", 0.8333, 1.0, 0.1717], ["Ga", 0.6667, 0.1667, 0.1717], ["Ga", 0.8333, 0.5, 0.1717], ["Ga", 0.0, 0.8333, 0.1717], ["Ga", 1.0, 0.3333, 0.1717], ["N", 0.0, 0.5, 0.1858], ["N", 0.1667, 0.8333, 0.1858], ["N", 0.0, 0.0, 0.1858], ["N", 0.1667, 0.3333, 0.1858], ["N", 0.3333, 0.6667, 0.1858], ["N", 0.3333, 0.1667, 0.1858], ["N", 0.5, 0.5, 0.1858], ["N", 0.6667, 0.8333, 0.1858], ["N", 0.5, 0.0, 0.1858], ["N", 0.6667, 0.3333, 0.1858], ["N", 0.8333, 0.6667, 0.1858], ["N", 0.8333, 0.1667, 0.1858], ["Ga", 0.0, 0.5, 0.229], ["Ga", 0.1667, 0.8333, 0.229], ["Ga", 0.0, 0.0, 0.229], ["Ga", 0.1667, 0.3333, 0.229], ["Ga", 0.3333, 0.6667, 0.229], ["Ga", 0.3333, 0.1667, 0.229], ["Ga", 0.5, 0.5, 0.229], ["Ga", 0.6667, 0.8333, 0.229], ["Ga", 0.5, 0.0, 0.229], ["Ga", 0.6667, 0.3333, 0.229], ["Ga", 0.8333, 0.6667, 0.229], ["Ga", 0.8333, 0.1667, 0.229], ["N", 0.1667, 0.6667, 0.2431], ["N", 0.3333, 1.0, 0.2431], ["N", 0.1667, 0.1667, 0.2431], ["N", 0.3333, 0.5, 0.2431], ["N", 0.5, 0.8333, 0.2431], ["N", 0.5, 0.3333, 0.2431], ["N", 0.6667, 0.6667, 0.2431], ["N", 0.8333, 1.0, 0.2431], ["N", 0.6667, 0.1667, 0.2431], ["N", 0.8333, 0.5, 0.2431], ["N", 0.0, 0.8333, 0.2431], ["N", 1.0, 0.3333, 0.2431], ["H", 0.3333, 1.0, 0.2656], ["H", 0.1667, 0.1667, 0.2656], ["H", 0.3333, 0.5, 0.2656], ["H", 0.5, 0.8333, 0.2656], ["H", 0.6667, 0.6667, 0.2656], ["H", 0.6667, 0.1667, 0.2656], ["H", 0.8333, 0.5, 0.2656], ["H", 0.0, 0.8333, 0.2656], ["H", 1.0, 0.3333, 0.2656], ["O", 0.3896, 0.1861, 0.6582], ["O", 0.5048, 0.1359, 0.7124], ["O", 0.8434, 0.1593, 0.9577], ["O", 0.0823, 0.9142, 0.9095], ["O", 0.626, 0.3307, 0.7595], ["Hf", 0.8634, 0.4112, 0.7528], ["O", 0.0499, 0.2568, 0.8542], ["Al", 0.1617, 0.3127, 0.8862], ["O", 0.0193, 0.3718, 0.7649], ["O", 0.7165, 0.6876, 0.7921], ["O", 0.4692, 0.8399, 0.8759], ["O", 0.6527, 0.5324, 0.9197], ["Al", 0.9984, 0.985, 0.8884], ["Hf", 0.499, 0.3973, 0.8513], ["O", 0.7585, 0.1887, 0.7557], ["O", 0.0559, 0.1492, 0.9085], ["O", 0.3487, 0.207, 0.7581], ["Al", 0.8941, 0.7181, 0.7891], ["O", 0.7976, 0.3539, 0.9051], ["O", 0.2496, 0.8929, 0.752], ["O", 0.9238, 0.1151, 0.8062], ["O", 0.1779, 0.7956, 0.8639], ["Hf", 0.9028, 0.5492, 0.6899], ["O", 0.9803, 0.6176, 0.9061], ["O", 0.2111, 0.2047, 0.7998], ["O", 0.8282, 0.8378, 0.7063], ["O", 0.0783, 0.4065, 0.9025], ["O", 0.134, 0.326, 0.9612], ["O", 0.3245, 0.8275, 0.7062], ["O", 0.3331, 0.9346, 0.9071], ["Al", 0.1602, 0.739, 0.7284], ["Al", 0.6391, 0.667, 0.9425], ["Al", 0.6744, 0.8255, 0.7921], ["O", 0.027, 0.7479, 0.7059], ["Al", 0.9638, 0.4586, 0.889], ["O", 0.9912, 0.5183, 0.6576], ["O", 0.2657, 0.6741, 0.7555], ["Al", 0.7635, 0.9382, 0.7227], ["Hf", 0.858, 0.0761, 0.8465], ["O", 0.7617, 0.1788, 0.8542], ["Hf", 0.1891, 0.5177, 0.9387], ["O", 0.2885, 0.2975, 0.8595], ["Al", 0.4873, 0.2652, 0.7338], ["O", 0.6891, 0.3136, 0.9585], ["Al", 0.103, 0.6671, 0.8363], ["O", 0.2445, 0.6794, 0.8186], ["Al", 0.6444, 0.2022, 0.7813], ["O", 0.8144, 0.9252, 0.8832], ["O", 0.8083, 0.347, 0.7098], ["Hf", 0.6954, 0.1571, 0.6915], ["Al", 0.3517, 0.3491, 0.7817], ["O", 0.9428, 0.6398, 0.8181], ["Hf", 0.3297, 0.0143, 0.6838], ["O", 0.7886, 0.3434, 0.7996], ["Al", 0.362, 0.9163, 0.8681], ["Hf", 0.6905, 0.6768, 0.6808], ["O", 0.0333, 0.5545, 0.728], ["Al", 0.8375, 0.4545, 0.8295], ["O", 0.5516, 0.5881, 0.8595], ["O", 0.5003, 0.5096, 0.9614], ["O", 0.5076, 0.407, 0.8061], ["O", 0.1131, 0.2899, 0.6601], ["Al", 0.5416, 0.3562, 0.6732], ["O", 0.692, 0.8807, 0.83], ["O", 0.5004, 0.7819, 0.7816], ["O", 0.3222, 0.6621, 0.6563], ["Hf", 0.6248, 0.2043, 0.8771], ["Al", 0.0178, 0.8792, 0.6831], ["O", 0.3538, 0.6806, 0.9606], ["Al", 0.1633, 0.0021, 0.9435], ["O", 0.8718, 0.7084, 0.6594], ["O", 0.8122, 0.6475, 0.9621], ["O", 0.5461, 0.5005, 0.6549], ["O", 0.5017, 0.0395, 0.781], ["O", 0.862, 0.1123, 0.7081], ["Al", 0.0033, 0.1654, 0.9449], ["O", 0.249, 0.4395, 0.7207], ["O", 0.7663, 0.9389, 0.7616], ["Hf", 0.4401, 0.3599, 0.928], ["O", 0.0547, 0.1203, 0.7442], ["Al", 0.6372, 0.5057, 0.7757], ["O", 0.5029, 0.9882, 0.6624], ["O", 0.015, 0.5088, 0.9583], ["O", 0.1729, 0.8639, 0.9592], ["O", 0.6377, 0.811, 0.6579], ["Hf", 0.4641, 0.7872, 0.6817], ["Al", 0.418, 0.4797, 0.7191], ["Hf", 0.1617, 0.0296, 0.7548], ["O", 0.2421, 0.6876, 0.914], ["O", 0.4608, 0.0792, 0.853], ["O", 0.5358, 0.9982, 0.9608], ["O", 0.8171, 0.1528, 0.6577], ["Al", 0.33, 0.6481, 0.7914], ["O", 0.3212, 0.1735, 0.954], ["Al", 0.1848, 0.4847, 0.7495], ["O", 0.4944, 0.2923, 0.8926], ["Hf", 0.9252, 0.1561, 0.7652], ["O", 0.4939, 0.4779, 0.7538], ["O", 0.6983, 0.819, 0.9629], ["Hf", 0.4476, 0.8477, 0.9248], ["Hf", 0.6117, 0.7801, 0.8717], ["O", 0.7032, 0.514, 0.6975], ["O", 0.1744, 0.0104, 0.7077], ["O", 0.5581, 0.7343, 0.9153], ["Al", 0.9676, 0.1494, 0.6745], ["O", 0.6851, 0.3939, 0.8507], ["O", 0.1657, 0.8899, 0.6575], ["Hf", 0.8165, 0.5096, 0.9346], ["O", 0.8233, 0.57, 0.7651], ["O", 0.9846, 0.0021, 0.6616], ["Al", 0.1484, 0.7853, 0.9047], ["O", 0.0201, 0.8812, 0.7799], ["Hf", 0.4384, 0.895, 0.7515], ["Al", 0.1465, 0.1876, 0.8345], ["O", 0.6176, 0.0731, 0.9103], ["O", 0.5187, 0.6541, 0.7048], ["O", 0.0384, 0.0227, 0.8513], ["O", 0.5989, 0.9402, 0.7166], ["O", 0.9863, 0.4947, 0.8517], ["O", 0.4429, 0.3426, 0.705], ["O", 0.6657, 0.3057, 0.6604], ["Al", 0.684, 0.1523, 0.9443], ["O", 0.2873, 0.4765, 0.7824], ["O", 0.3047, 0.4106, 0.9134], ["O", 0.03, 0.0317, 0.9606]]}, "structure_after_r2scan": {"lattice_angstrom": [[9.567, 5.524, 0.0], [-9.567, 5.524, 0.0], [0.0, 0.0, 45.37]], "sites_fractional": [["Ga", 0.9993, 0.5012, 0.6184], ["Ga", 0.1656, 0.8367, 0.6177], ["Ga", 0.0004, 0.0011, 0.6196], ["Ga", 0.1595, 0.3282, 0.6216], ["Ga", 0.3276, 0.6625, 0.6164], ["Ga", 0.3378, 0.1684, 0.6181], ["Ga", 0.5011, 0.4998, 0.6157], ["Ga", 0.6645, 0.8339, 0.6172], ["Ga", 0.5008, 0.9983, 0.6192], ["Ga", 0.6676, 0.3291, 0.6187], ["Ga", 0.8376, 0.6707, 0.6178], ["Ga", 0.8322, 0.1689, 0.6166], ["N", 0.1634, 0.6693, 0.6038], ["N", 0.3365, 0.0003, 0.6044], ["N", 0.1685, 0.1656, 0.6054], ["N", 0.3287, 0.4937, 0.6049], ["N", 0.4977, 0.8326, 0.6037], ["N", 0.5031, 0.3326, 0.6033], ["N", 0.6698, 0.6699, 0.6037], ["N", 0.8339, 0.0006, 0.6045], ["N", 0.6637, 0.1634, 0.6038], ["N", 0.83, 0.4999, 0.6046], ["N", 0.0002, 0.837, 0.6037], ["N", 0.9991, 0.3356, 0.6039], ["Ga", 0.1657, 0.6671, 0.5611], ["Ga", 0.3342, 0.0002, 0.5614], ["Ga", 0.167, 0.1668, 0.5621], ["Ga", 0.3316, 0.498, 0.5616], ["Ga", 0.4998, 0.8339, 0.561], ["Ga", 0.5007, 0.3327, 0.5609], ["Ga", 0.6678, 0.6675, 0.5609], ["Ga", 0.8339, 0.0, 0.5614], ["Ga", 0.6658, 0.1662, 0.561], ["Ga", 0.8326, 0.4998, 0.5615], ["Ga", 0.0001, 0.8343, 0.561], ["Ga", 0.0007, 0.3342, 0.5614], ["N", 0.0, 0.5, 0.5471], ["N", 0.1667, 0.8333, 0.5471], ["N", 0.0, 0.0, 0.5471], ["N", 0.1667, 0.3333, 0.5471], ["N", 0.3333, 0.6667, 0.5471], ["N", 0.3333, 0.1667, 0.5471], ["N", 0.5, 0.5, 0.5471], ["N", 0.6667, 0.8333, 0.5471], ["N", 0.5, 0.0, 0.5471], ["N", 0.6667, 0.3333, 0.5471], ["N", 0.8333, 0.6667, 0.5471], ["N", 0.8333, 0.1667, 0.5471], ["Ga", 0.0, 0.5, 0.5039], ["Ga", 0.1667, 0.8333, 0.5039], ["Ga", 0.0, 0.0, 0.5039], ["Ga", 0.1667, 0.3333, 0.5039], ["Ga", 0.3333, 0.6667, 0.5039], ["Ga", 0.3333, 0.1667, 0.5039], ["Ga", 0.5, 0.5, 0.5039], ["Ga", 0.6667, 0.8333, 0.5039], ["Ga", 0.5, 0.0, 0.5039], ["Ga", 0.6667, 0.3333, 0.5039], ["Ga", 0.8333, 0.6667, 0.5039], ["Ga", 0.8333, 0.1667, 0.5039], ["N", 0.1667, 0.6667, 0.4898], ["N", 0.3333, 1.0, 0.4898], ["N", 0.1667, 0.1667, 0.4898], ["N", 0.3333, 0.5, 0.4898], ["N", 0.5, 0.8333, 0.4898], ["N", 0.5, 0.3333, 0.4898], ["N", 0.6667, 0.6667, 0.4898], ["N", 0.8333, 1.0, 0.4898], ["N", 0.6667, 0.1667, 0.4898], ["N", 0.8333, 0.5, 0.4898], ["N", 0.0, 0.8333, 0.4898], ["N", 1.0, 0.3333, 0.4898], ["Ga", 0.1667, 0.6667, 0.4467], ["Ga", 0.3333, 1.0, 0.4467], ["Ga", 0.1667, 0.1667, 0.4467], ["Ga", 0.3333, 0.5, 0.4467], ["Ga", 0.5, 0.8333, 0.4467], ["Ga", 0.5, 0.3333, 0.4467], ["Ga", 0.6667, 0.6667, 0.4467], ["Ga", 0.8333, 1.0, 0.4467], ["Ga", 0.6667, 0.1667, 0.4467], ["Ga", 0.8333, 0.5, 0.4467], ["Ga", 0.0, 0.8333, 0.4467], ["Ga", 1.0, 0.3333, 0.4467], ["N", 0.0, 0.5, 0.4326], ["N", 0.1667, 0.8333, 0.4326], ["N", 0.0, 0.0, 0.4326], ["N", 0.1667, 0.3333, 0.4326], ["N", 0.3333, 0.6667, 0.4326], ["N", 0.3333, 0.1667, 0.4326], ["N", 0.5, 0.5, 0.4326], ["N", 0.6667, 0.8333, 0.4326], ["N", 0.5, 0.0, 0.4326], ["N", 0.6667, 0.3333, 0.4326], ["N", 0.8333, 0.6667, 0.4326], ["N", 0.8333, 0.1667, 0.4326], ["Ga", 0.0, 0.5, 0.3894], ["Ga", 0.1667, 0.8333, 0.3894], ["Ga", 0.0, 0.0, 0.3894], ["Ga", 0.1667, 0.3333, 0.3894], ["Ga", 0.3333, 0.6667, 0.3894], ["Ga", 0.3333, 0.1667, 0.3894], ["Ga", 0.5, 0.5, 0.3894], ["Ga", 0.6667, 0.8333, 0.3894], ["Ga", 0.5, 0.0, 0.3894], ["Ga", 0.6667, 0.3333, 0.3894], ["Ga", 0.8333, 0.6667, 0.3894], ["Ga", 0.8333, 0.1667, 0.3894], ["N", 0.1667, 0.6667, 0.3753], ["N", 0.3333, 1.0, 0.3753], ["N", 0.1667, 0.1667, 0.3753], ["N", 0.3333, 0.5, 0.3753], ["N", 0.5, 0.8333, 0.3753], ["N", 0.5, 0.3333, 0.3753], ["N", 0.6667, 0.6667, 0.3753], ["N", 0.8333, 1.0, 0.3753], ["N", 0.6667, 0.1667, 0.3753], ["N", 0.8333, 0.5, 0.3753], ["N", 0.0, 0.8333, 0.3753], ["N", 1.0, 0.3333, 0.3753], ["H", 0.3333, 1.0, 0.3529], ["H", 0.1667, 0.1667, 0.3529], ["H", 0.3333, 0.5, 0.3529], ["H", 0.5, 0.8333, 0.3529], ["H", 0.6667, 0.6667, 0.3529], ["H", 0.6667, 0.1667, 0.3529], ["H", 0.8333, 0.5, 0.3529], ["H", 0.0, 0.8333, 0.3529], ["H", 1.0, 0.3333, 0.3529], ["Ga", 0.0014, 0.5015, 0.9995], ["Ga", 0.1666, 0.8338, 0.9986], ["Ga", 0.9997, 0.9987, 0.0013], ["Ga", 0.1642, 0.3318, 0.0017], ["Ga", 0.3395, 0.6714, 0.0011], ["Ga", 0.3334, 0.1673, 0.9977], ["Ga", 0.5, 0.5022, 0.0018], ["Ga", 0.6701, 0.8326, 0.0004], ["Ga", 0.5007, 0.9962, 0.0006], ["Ga", 0.669, 0.3312, 0.9999], ["Ga", 0.8309, 0.6678, 0.0014], ["Ga", 0.8355, 0.1662, 0.0006], ["N", 0.1686, 0.669, 0.0136], ["N", 0.3355, 0.0027, 0.013], ["N", 0.17, 0.1674, 0.0143], ["N", 0.3308, 0.4991, 0.0146], ["N", 0.5041, 0.8341, 0.0152], ["N", 0.5006, 0.3314, 0.0125], ["N", 0.6652, 0.6645, 0.0162], ["N", 0.8362, 0.0023, 0.0147], ["N", 0.6685, 0.1655, 0.014], ["N", 0.834, 0.499, 0.0138], ["N", 0.0001, 0.8332, 0.0143], ["N", 0.9981, 0.3341, 0.0147], ["Ga", 0.1667, 0.6673, 0.0568], ["Ga", 0.3335, 0.0006, 0.0565], ["Ga", 0.1677, 0.1668, 0.0572], ["Ga", 0.3329, 0.5002, 0.0575], ["Ga", 0.5008, 0.8334, 0.0576], ["Ga", 0.4997, 0.3324, 0.0566], ["Ga", 0.6667, 0.6667, 0.058], ["Ga", 0.8335, 0.0002, 0.0574], ["Ga", 0.6671, 0.1664, 0.0572], ["Ga", 0.8336, 0.4998, 0.0569], ["Ga", 0.0002, 0.8332, 0.0572], ["Ga", 0.9993, 0.3336, 0.0574], ["N", 0.0, 0.5, 0.0714], ["N", 0.1667, 0.8333, 0.0714], ["N", 0.0, 0.0, 0.0714], ["N", 0.1667, 0.3333, 0.0714], ["N", 0.3333, 0.6667, 0.0714], ["N", 0.3333, 0.1667, 0.0714], ["N", 0.5, 0.5, 0.0714], ["N", 0.6667, 0.8333, 0.0714], ["N", 0.5, 0.0, 0.0714], ["N", 0.6667, 0.3333, 0.0714], ["N", 0.8333, 0.6667, 0.0714], ["N", 0.8333, 0.1667, 0.0714], ["Ga", 0.0, 0.5, 0.1145], ["Ga", 0.1667, 0.8333, 0.1145], ["Ga", 0.0, 0.0, 0.1145], ["Ga", 0.1667, 0.3333, 0.1145], ["Ga", 0.3333, 0.6667, 0.1145], ["Ga", 0.3333, 0.1667, 0.1145], ["Ga", 0.5, 0.5, 0.1145], ["Ga", 0.6667, 0.8333, 0.1145], ["Ga", 0.5, 0.0, 0.1145], ["Ga", 0.6667, 0.3333, 0.1145], ["Ga", 0.8333, 0.6667, 0.1145], ["Ga", 0.8333, 0.1667, 0.1145], ["N", 0.1667, 0.6667, 0.1286], ["N", 0.3333, 1.0, 0.1286], ["N", 0.1667, 0.1667, 0.1286], ["N", 0.3333, 0.5, 0.1286], ["N", 0.5, 0.8333, 0.1286], ["N", 0.5, 0.3333, 0.1286], ["N", 0.6667, 0.6667, 0.1286], ["N", 0.8333, 1.0, 0.1286], ["N", 0.6667, 0.1667, 0.1286], ["N", 0.8333, 0.5, 0.1286], ["N", 0.0, 0.8333, 0.1286], ["N", 1.0, 0.3333, 0.1286], ["Ga", 0.1667, 0.6667, 0.1717], ["Ga", 0.3333, 1.0, 0.1717], ["Ga", 0.1667, 0.1667, 0.1717], ["Ga", 0.3333, 0.5, 0.1717], ["Ga", 0.5, 0.8333, 0.1717], ["Ga", 0.5, 0.3333, 0.1717], ["Ga", 0.6667, 0.6667, 0.1717], ["Ga", 0.8333, 1.0, 0.1717], ["Ga", 0.6667, 0.1667, 0.1717], ["Ga", 0.8333, 0.5, 0.1717], ["Ga", 0.0, 0.8333, 0.1717], ["Ga", 1.0, 0.3333, 0.1717], ["N", 0.0, 0.5, 0.1858], ["N", 0.1667, 0.8333, 0.1858], ["N", 0.0, 0.0, 0.1858], ["N", 0.1667, 0.3333, 0.1858], ["N", 0.3333, 0.6667, 0.1858], ["N", 0.3333, 0.1667, 0.1858], ["N", 0.5, 0.5, 0.1858], ["N", 0.6667, 0.8333, 0.1858], ["N", 0.5, 0.0, 0.1858], ["N", 0.6667, 0.3333, 0.1858], ["N", 0.8333, 0.6667, 0.1858], ["N", 0.8333, 0.1667, 0.1858], ["Ga", 0.0, 0.5, 0.229], ["Ga", 0.1667, 0.8333, 0.229], ["Ga", 0.0, 0.0, 0.229], ["Ga", 0.1667, 0.3333, 0.229], ["Ga", 0.3333, 0.6667, 0.229], ["Ga", 0.3333, 0.1667, 0.229], ["Ga", 0.5, 0.5, 0.229], ["Ga", 0.6667, 0.8333, 0.229], ["Ga", 0.5, 0.0, 0.229], ["Ga", 0.6667, 0.3333, 0.229], ["Ga", 0.8333, 0.6667, 0.229], ["Ga", 0.8333, 0.1667, 0.229], ["N", 0.1667, 0.6667, 0.2431], ["N", 0.3333, 1.0, 0.2431], ["N", 0.1667, 0.1667, 0.2431], ["N", 0.3333, 0.5, 0.2431], ["N", 0.5, 0.8333, 0.2431], ["N", 0.5, 0.3333, 0.2431], ["N", 0.6667, 0.6667, 0.2431], ["N", 0.8333, 1.0, 0.2431], ["N", 0.6667, 0.1667, 0.2431], ["N", 0.8333, 0.5, 0.2431], ["N", 0.0, 0.8333, 0.2431], ["N", 1.0, 0.3333, 0.2431], ["H", 0.3333, 1.0, 0.2656], ["H", 0.1667, 0.1667, 0.2656], ["H", 0.3333, 0.5, 0.2656], ["H", 0.5, 0.8333, 0.2656], ["H", 0.6667, 0.6667, 0.2656], ["H", 0.6667, 0.1667, 0.2656], ["H", 0.8333, 0.5, 0.2656], ["H", 0.0, 0.8333, 0.2656], ["H", 1.0, 0.3333, 0.2656], ["O", 0.388, 0.1838, 0.658], ["O", 0.4958, 0.1264, 0.7138], ["O", 0.839, 0.1591, 0.9575], ["O", 0.0768, 0.915, 0.9095], ["O", 0.6173, 0.326, 0.7597], ["Hf", 0.8559, 0.4081, 0.7534], ["O", 0.0343, 0.256, 0.8552], ["Al", 0.1534, 0.3134, 0.8858], ["O", 0.0142, 0.3714, 0.7653], ["O", 0.7046, 0.6854, 0.7912], ["O", 0.4605, 0.8376, 0.8756], ["O", 0.646, 0.5306, 0.9192], ["Al", 0.9916, 0.9852, 0.8885], ["Hf", 0.4857, 0.3952, 0.851], ["O", 0.7556, 0.1865, 0.7577], ["O", 0.0496, 0.15, 0.9085], ["O", 0.3348, 0.2023, 0.758], ["Al", 0.8822, 0.7162, 0.7886], ["O", 0.7905, 0.3547, 0.9044], ["O", 0.242, 0.8927, 0.7506], ["O", 0.9197, 0.1108, 0.8083], ["O", 0.1701, 0.7946, 0.864], ["Hf", 0.8962, 0.5429, 0.6901], ["O", 0.9737, 0.618, 0.9063], ["O", 0.1914, 0.212, 0.7982], ["O", 0.8144, 0.8329, 0.7076], ["O", 0.0731, 0.4101, 0.9023], ["O", 0.1304, 0.3253, 0.9612], ["O", 0.3178, 0.8248, 0.7051], ["O", 0.3271, 0.9339, 0.907], ["Al", 0.1548, 0.736, 0.728], ["Al", 0.6342, 0.6661, 0.9423], ["Al", 0.6636, 0.8241, 0.7925], ["O", 0.0214, 0.7439, 0.7052], ["Al", 0.9572, 0.46, 0.8888], ["O", 0.9846, 0.513, 0.6576], ["O", 0.2596, 0.6746, 0.754], ["Al", 0.7606, 0.9406, 0.7243], ["Hf", 0.845, 0.0733, 0.8479], ["O", 0.7462, 0.1755, 0.8529], ["Hf", 0.1835, 0.5174, 0.9386], ["O", 0.2752, 0.3005, 0.8579], ["Al", 0.4769, 0.2572, 0.7346], ["O", 0.684, 0.3119, 0.9583], ["Al", 0.0912, 0.669, 0.8359], ["O", 0.2278, 0.6799, 0.8166], ["Al", 0.6383, 0.2013, 0.7824], ["O", 0.8063, 0.9226, 0.8836], ["O", 0.7996, 0.3414, 0.7104], ["Hf", 0.6907, 0.1528, 0.6914], ["Al", 0.3408, 0.3498, 0.7814], ["O", 0.9296, 0.641, 0.8184], ["Hf", 0.3259, 0.0119, 0.6839], ["O", 0.7816, 0.3465, 0.7999], ["Al", 0.3538, 0.9151, 0.8681], ["Hf", 0.6851, 0.6751, 0.6817], ["O", 0.0259, 0.551, 0.728], ["Al", 0.8264, 0.4562, 0.83], ["O", 0.5411, 0.5866, 0.8587], ["O", 0.4952, 0.5092, 0.9613], ["O", 0.4954, 0.4034, 0.8058], ["O", 0.1073, 0.2829, 0.6594], ["Al", 0.5402, 0.3563, 0.6736], ["O", 0.6816, 0.8784, 0.8303], ["O", 0.4918, 0.7848, 0.7814], ["O", 0.318, 0.662, 0.656], ["Hf", 0.614, 0.2038, 0.8768], ["Al", 0.0167, 0.8748, 0.6817], ["O", 0.3493, 0.6794, 0.9605], ["Al", 0.1587, 0.0019, 0.9435], ["O", 0.867, 0.7073, 0.6594], ["O", 0.8055, 0.6472, 0.9617], ["O", 0.5427, 0.4981, 0.6547], ["O", 0.4929, 0.0411, 0.7809], ["O", 0.8521, 0.1094, 0.7072], ["Al", 0.999, 0.165, 0.945], ["O", 0.2373, 0.4285, 0.7212], ["O", 0.7602, 0.9413, 0.7631], ["Hf", 0.4328, 0.3596, 0.9279], ["O", 0.0336, 0.1056, 0.7429], ["Al", 0.6269, 0.5016, 0.7756], ["O", 0.4999, 0.9865, 0.662], ["O", 0.0095, 0.5072, 0.9583], ["O", 0.1678, 0.8637, 0.9593], ["O", 0.6316, 0.8062, 0.6577], ["Hf", 0.4592, 0.783, 0.6819], ["Al", 0.4069, 0.4709, 0.7189], ["Hf", 0.1497, 0.0243, 0.7533], ["O", 0.2352, 0.6877, 0.9143], ["O", 0.4502, 0.078, 0.8531], ["O", 0.5307, 0.9978, 0.9607], ["O", 0.813, 0.1516, 0.6571], ["Al", 0.3209, 0.6513, 0.7907], ["O", 0.3165, 0.1731, 0.954], ["Al", 0.1774, 0.4845, 0.7491], ["O", 0.4808, 0.2904, 0.8922], ["Hf", 0.9241, 0.1568, 0.7676], ["O", 0.4842, 0.4722, 0.7534], ["O", 0.6919, 0.8194, 0.9622], ["Hf", 0.4415, 0.8465, 0.9248], ["Hf", 0.6024, 0.7769, 0.8718], ["O", 0.6971, 0.51, 0.6971], ["O", 0.1668, 0.0077, 0.7063], ["O", 0.5503, 0.7314, 0.9152], ["Al", 0.961, 0.1445, 0.6744], ["O", 0.6728, 0.3922, 0.8507], ["O", 0.1639, 0.8882, 0.6568], ["Hf", 0.8093, 0.5082, 0.9344], ["O", 0.8131, 0.567, 0.7649], ["O", 0.9772, 0.9961, 0.6613], ["Al", 0.1421, 0.7855, 0.9048], ["O", 0.0109, 0.8767, 0.7786], ["Hf", 0.4325, 0.8998, 0.7511], ["Al", 0.1284, 0.1884, 0.8335], ["O", 0.6117, 0.0738, 0.91], ["O", 0.5057, 0.6435, 0.7039], ["O", 0.0323, 0.0245, 0.8517], ["O", 0.5929, 0.9361, 0.7169], ["O", 0.9763, 0.4969, 0.8516], ["O", 0.4375, 0.3361, 0.7051], ["O", 0.6621, 0.3039, 0.6604], ["Al", 0.6785, 0.1508, 0.9442], ["O", 0.2828, 0.482, 0.7818], ["O", 0.2986, 0.41, 0.9127], ["O", 0.0257, 0.0314, 0.9606]]}, "definitions": "The barrier for holes is the channel's valence edge less the insulator's, and that for electrons is the insulator's conduction edge less the channel's. By our own rule, the glass's valence edge passes over one filled level for every 20 anions, which in oxides usually puts it 0.2 to 0.7 eV under the highest, and with nitrogen can put it further. Its conduction edge passes over up to as many empty levels that are spread over fewer than ten atoms.", "run_times": ["r²SCAN and HSE06 on the channel's crystal (4 atoms): 11 s on 16 vCPUs (Intel Xeon).", "melt, quench and vibrations of the glass with PET-MAD, 6 runs (108 atoms): 1,012 to 2,528 s each on 4 vCPUs (AMD EPYC, Intel Xeon).", "r²SCAN relaxation of the glass in the DFT code, 6 runs (108 atoms): 90 to 277 s each on 16 vCPUs (AMD EPYC, Intel Xeon).", "levels of the glass in the DFT code, once with HSE06 and twice with dielectric-dependent PBE0, 6 runs (108 atoms): 257 to 540 s each on 16 vCPUs (AMD EPYC, Intel Xeon).", "melt and quench of the insulator on the channel with PET-MAD, 10 runs (293 atoms): 744 to 1,775 s each on 16 vCPUs (AMD EPYC, Intel Xeon).", "r²SCAN relaxation of the stack in the DFT code, 10 runs (383 atoms): 344 to 1,208 s each on 16 vCPUs (AMD EPYC, Intel Xeon)."]}